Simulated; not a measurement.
{"formula": "Mn4OF6", "space_group": "P6_3mc", "property": "spontaneous polarisation and its reversal", "method": {"name": "r²SCAN+U (U = 1.7 eV on Mn), by the Berry phase along a path from a relaxed non-polar structure, at 0 K", "program": "The DFT code, with our own scripts for that structure, the path, the branch and the barrier", "known_error": "In our tests on 22 ferroelectric phases, the polarisation at 0 K was typically 28% from the one measured at finite temperature and usually too high, by half or more in all five with barriers under 5 meV per atom. At worst it was 6.6 times the measured one in SrBi₂Ta₂O₉ and 3.5 times in Sn₂P₂S₆, or 1.9 and 2.3 times other published values, which we took up only after seeing those misses. No measurement tests the barrier or the field."}, "notes": ["The polarisation by this route is the change from the reference, a non-polar structure halfway to the reversed crystal, on the one branch that the Berry phase follows over 7 points of a path from there to the crystal, which are interpolated and not relaxed. It is the charge that this route carries, and one that moves other atoms, or turns whole molecules, can give another size or the opposite sign.", "The reference was relaxed with its symmetry held, and is given with its own axes, origin and order of sites.", "The shifts of the crystal's sites run from the reference to the crystal, and are measured from the mean of the F atoms.", "The reference is the top of the path. Another route could be easier.", "The ideal field comes from the path's steepest slope of the energy against the polarisation, with the whole crystal turning over at once. Real crystals switch at far lower fields, by moving the walls between domains, if they don't break down first.", "Of six far references that were found, DFT was given only the two that a learned potential, PET-OMat, chose after relaxing each itself. No value here is the potential's.", "References were sought only in the crystal's primitive cell. An antipolar order that needs a larger cell wasn't tried, and could lie far lower, even below the crystal.", "Beside a near reference, a far one is taken for the top of the polar well only where a firm path with a low barrier leads to it.", "The remaining notes are on the crystal's structure and ground state.", "In our tests on five chlorides and bromides, the gap in r²SCAN with a U was up to 1.5 eV too narrow. We have tested no fluoride, whose gap may be several eV too narrow.", "r²SCAN+U can choose the wrong magnetic order, or give one to a crystal that really has none."], "caution": "Some of these results are doubtful; see the notes after them.", "values": {"spontaneous_polarisation_μC_per_cm2": null, "switching_barrier_upper_bound_meV_per_atom": 192, "polar_well_depth_upper_bound_meV_per_atom": 192, "ideal_switching_field_upper_bound_MV_per_cm": 433, "polarisation_by_this_route_μC_per_cm2": 8.5, "its_components_along_the_axes_μC_per_cm2": {"c": -8.5}, "quanta_between_branches_μC_per_cm2": {"c": 34.5}, "shifts_along_the_polarisation_Å": {"Mn1": 0.25, "Mn2": 0.37, "O": 1.07, "F1": -0.22, "F2": 0.22}, "reference_band_gap_eV": 1.98, "reference_energy_above_the_crystal_meV_per_atom": 192, "reference_structure": {"space_group": "Cmcm", "cell": {"a": 8.142, "b": 12.115, "c": 5.097}, "sites": [["Mn", "4c", 0, 0.161, 0.25], ["Mn", "4c", 0, 0.6618, 0.25], ["Mn", "8g", 0.2203, 0.8921, 0.25], ["O", "4c", 0, 0.8208, 0.25], ["F", "4a", 0, 0, 0], ["F", "4c", 0, 0.3477, 0.25], ["F", "8d", 0.25, 0.25, 0], ["F", "8g", 0.1995, 0.5544, 0.25]]}}, "structure": {"cell": {"a": 7.32, "c": 5.52}, "sites": [["Mn", "2b", "1/3", "2/3", 0], ["Mn", "6c", 0.1842, 0.8158, 0.4785], ["O", "2b", "1/3", "2/3", 0.3526], ["F", "6c", 0.1295, 0.8705, 0.0861], ["F", "6c", 0.4591, 0.5409, 0.7552]], "relaxed_in": "r²SCAN+U (U = 1.7 eV on Mn)", "starting_structure": "a calculated one from the Alexandria database"}, "ground_state": {"method": "r²SCAN+U", "program": "dft", "energy_above_hull_meV_per_atom": 53, "magnetic_order": "antiferromagnetic"}, "notes_on_the_results": {"notes": ["The polarisation is given as this route's and not as the crystal's, since another route gives a different one, and might be the easier if the paths were relaxed.", "The path has a gap at every point that was calculated.", "The search went on to far references, which take a large shear, or a shift of over 1.2 Å for some atom or 0.56 Å as a root mean square. Their paths' values are printed only for comparison, since a real crystal may well not switch by so long a route.", "A far one, in space group P-1, lies 13.4 meV per atom above the crystal. Its unrelaxed path's barrier is 122 meV per atom, and it carries 77.8 μC/cm².", "A far one, in space group C2/c, lies 109 meV per atom above the crystal. Its unrelaxed path's barrier is 127 meV per atom, and it carries 43.2 μC/cm².", "The remaining notes are on the crystal's structure and ground state.", "Another structure of this formula, one from the Materials Project in space group P4_2/nmc, lies 49 meV per atom below the crystal.", "In its magnetic order, a distortion strains the crystal by up to 0.3% and shifts atoms by up to 0.01 Å, which is averaged out in the structure that is given."]}, "run_times": {"this_property": ["r²SCAN+U relaxation, 6 runs (22 atoms, spin-polarised): from 11 s (48 k-points, 2 steps) to 80 s (36 k-points, 12 steps) on 16 vCPUs, summing to 3.7 min.", "r²SCAN+U single point, 3 runs (22 atoms, spin-polarised): from 28 s (160 k-points) to 71 s (150 k-points) on 16 vCPUs, summing to 2.2 min.", "r²SCAN+U single point with band energies, 6 runs (22 atoms, spin-polarised): from 19 s (150 k-points, bands at 68 k-points) to 43 s (160 k-points, bands at 80 k-points) on 16 vCPUs (AMD EPYC), summing to 3.1 min.", "r²SCAN+U single point with Berry-phase polarisation (22 atoms, 80 k-points, spin-polarised): 62 s on 4 vCPUs (Intel Xeon).", "r²SCAN+U single point with Berry-phase polarisation, 26 runs (22 atoms, 80 k-points, spin-polarised): 10 to 74 s each on 16 vCPUs, summing to 17 min.", "The learned potential PET-OMat, screening of polarisation-switching paths (22 atoms, 6 paths): 52 s on 4 vCPUs (AMD EPYC).", "Together these used 6.9 vCPU-hours."]}}